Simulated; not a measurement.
{"formula": "CaV2O6", "space_group": "C2/m", "property": "point defect", "of": {"defect": "Mo on V's site"}, "method": {"name": "r²SCAN supercell at one k-point, searched from several starting structures in PBEsol, relaxed in VASP, given its energies by single points in our DFT code, corrected for its size, and set against HSE06's band edges", "program": "VASP 6.6.1 for the supercells' structures, with our DFT code for their energies, our DFT code for the band edges and the permittivity, and pydefect 0.10.1 for the correction", "known_error": "Twenty donors' levels were 0.15 eV from measured ones on average, but the seven deeper than 0.1 eV were 0.4 off and the worst 1.4; formation energies were 0.5 eV off for Schottky and Frenkel pairs, nearly all in halides, and a like calculation of neutral oxygen vacancies was 0.8 eV off. All those tests but the oxygen vacancies' had VASP's energies for the supercells, and not our DFT code's. The cells weren't relaxed again in our DFT code, which would usually change the energies only slightly. A capture's relaxation and emission peak are more sensitive to that."}, "notes": ["Charges from +1 to −1 were calculated, in a supercell of 54 atoms whose images lie 9.5 Å apart. There, at one mean-value k-point, away from Γ, VASP relaxed nine defect structures with PBEsol, and then, with r²SCAN, the best at each charge that the defect held. A relaxation stops, often at its first step in the second functional, once it is predicted to gain under 4 meV more in the first or 8 meV in the second, and that gain is counted. One that runs out of steps may have up to 50 meV left. The size correction (after Kumagai and Oba) uses a static permittivity of 7.4 to 17.5 by axis.", "Where Mo has a partly filled d or f shell, its levels are less sure, since r²SCAN misplaces such a shell.", "Only the nearest neighbours are listed, so longer bonds may be left out. In such a compound of V, HSE06's gap may be too wide as well as too narrow, and the levels' depths err with it. The edges' error also passes into the formation energies of charged states, and of those with a shallow or localised carrier.", "The remaining notes are on the crystal's structure and ground state.", "In our tests on thirteen oxides of pentavalent V, the gap in r²SCAN was from 13% narrower than the measured one to 30% wider, and more often wider."], "caution": "Some of these results are doubtful; see the notes after them.", "values": {"host_band_gap_eV": 4.51, "stable_charges": [1, 0], "further_charges_may_be_stable": true, "transition_levels": [{"charges": "+1/0", "above_valence_band_eV": 3.39, "below_conduction_band_eV": 1.12}], "formation_energy_with_fermi_level_at_valence_band_top_eV": {"+1": -2.25, "0": 1.14}, "formation_energy_with_fermi_level_in_mid_gap_eV": 0.0, "growth_for_these_energies": {"favours_the_defect": "most", "chemical_potentials_from_elements_at_0_K_eV": {"Mo": -3.64, "V": -4.54}, "in_equilibrium_with": ["solid Ca₂V₂O₇ from the Materials Project", "solid V₆O₁₃ from the Materials Project", "solid CaMoO₄ from the Materials Project"]}, "unpaired_electrons": {"+1": 0, "0": 1}, "capture_of_a_carrier": {"charge_before": 0, "captures": "hole", "zero_phonon_line_eV": 3.39, "relaxation_energy_eV": null, "mean_phonon_energy_meV": null, "huang_rhys_factor": null, "classical_barrier_to_nonradiative_capture_eV": null, "emission_peak_if_radiative_eV": null, "emission_width_at_300_K_eV": null}}, "structure": {"cell": {"a": 10.114, "b": 3.636, "c": 7.131, "beta": 103.5}, "sites": [["Ca", "2a", 0, 0, 0], ["V", "4i", 0.2362, 0, 0.6712], ["O", "4i", 0.0902, 0, 0.7284], ["O", "4i", 0.246, 0, 0.3964], ["O", "4i", 0.3601, 0, 0.874]], "relaxed_in": "r²SCAN", "starting_structure": "a calculated one from the Materials Project"}, "ground_state": {"method": "r²SCAN", "program": "our DFT code", "energy_above_hull_meV_per_atom": 0, "magnetic_order": "none"}, "notes_on_the_results": {"notes": ["Aligned by the mean electrostatic potential, HSE06's valence-band top lies 0.72 eV below r²SCAN's, and its conduction-band bottom 0.63 eV above r²SCAN's, whose gap is 3.16 eV with the supercell's settings. Unless it is said below, a deep level stays put while those edges move, so its depth changes by that edge's shift.", "The formation energies and levels are from single points in our DFT code with r²SCAN, at the same k-point, on the structures that VASP relaxed: the perfect cell's and the defect's at charges of +1, 0 and −1. The elements' energies are our DFT code's too, as the chemical potentials are. The structures, the spins, the orbitals that decide which states count and the relaxation that follows a capture are VASP's. So are r²SCAN's own gap and band edges above, and the energy by which the perfect crystal traps a carrier, which therefore compares only roughly with the energies here.", "It isn't clear whether one of its orbitals shifts with a band edge from r²SCAN to HSE06, which leaves its acceptor level (between 4.14 and 4.51 eV above the valence-band top) unsettled.", "At a charge of +1, it has 5 O at 1.69 to 2.03 Å, where V had 5 O at 1.62 to 1.99 Å. At a charge of 0, with one unpaired electron and 42% of the atoms' spin on one Mo, it has 5 O at 1.72 to 2.03 Å, where V had 5 O at 1.62 to 1.99 Å.", "At a charge of 0 the defect can capture a hole from the valence-band top, which frees 3.39 eV. The energy that the atoms then give to phonons is too sensitive to the small forces that were left on the initial structure, so it isn't given, and nor is what follows from it. Any error in HSE06's gap passes into these energies. The hole is taken from its band's edge, though by this method it first traps itself in this crystal, by 0.50 eV, which would lower the zero-phonon line by as much.", "These numbers aren't settled, and are only for information. With the Fermi level at the valence-band top, the formation energy came out at 6.53 eV at a charge of −1.", "O₂ is taken as no richer than at 1000 K and 1 bar, and all else is at 0 K. With the Fermi level less than 2.25 eV above the valence-band top its energy is below zero, so it would form until it had pushed the Fermi level back.", "The remaining notes are on the crystal's structure and ground state.", "Only estimates put some other structures of this formula higher, so one may still be lower. They rest partly on stored DFT results in our DFT code's r²SCAN and our DFT code's r²SCAN+rVV10, shifted by a fit to the scale of our DFT code's r²SCAN, and partly on a structure that a learned potential relaxed, and DFT didn't."]}, "run_times": {"this_property": ["Our DFT code, r²SCAN single point, 5 runs: from 4 s (9 atoms, 100 k-points) to 73 s (54 atoms, 1 k-point, spin-polarised) on 4 vCPUs, summing to 3.5 min.", "Our DFT code, HSE06 single point with band energies (9 atoms, 50 k-points, bands at 4 k-points): 35 s on 16 vCPUs (AMD EPYC).", "Our DFT code, r²SCAN single point with band energies (9 atoms, 162 k-points, bands at 4 k-points): 9 s on 4 vCPUs (AMD EPYC).", "Our DFT code, r²SCAN DFPT Γ-point phonons, permittivity and Born charges with their ground state (9 atoms, 100 k-points, 100-point k-mesh for the density and further k-points of its own for the field's response): 62 s on 4 vCPUs (Intel Xeon Platinum 8488C).", "pydefect, finite-size charge corrections, 11 runs: 2 to 3 s each on 4 vCPUs (AMD EPYC), summing to 29 s.", "Its runs, timed or not, include those on the perfect crystal, and any on an element, but not those behind its hull of competing phases."]}}